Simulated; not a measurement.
{"formula": "AcBeGaO4", "space_group": "I-4", "property": "band gap", "method": {"name": "HSE06, without phonons or spin–orbit coupling, but for the values that name the coupling", "program": "dft", "known_error": "In our tests on crystals other than halides to which it gave 4 to 6 eV, HSE06 missed 14 measured band gaps by 0.4 eV on average, nearly always too narrow, and 28 edges of absorption by as much, either way."}, "notes": ["HSE06's band edges were sought on its k-mesh, at points where the ground state's bands lie at or near their edges, and where its own levels pointed to a narrower gap. So a place that symmetry doesn't fix is usually taken from those bands, and is only rough.", "The change that spin–orbit coupling makes to the gap is from HSE06 made self-consistent with it.", "Coordinates of k are in the reciprocal axes of the conventional cell."], "structure": {"cell": {"a": 5.233, "c": 7.063}, "sites": [["Be", "2a", 0, 0, 0], ["Ga", "2c", 0, 0.5, 0.25], ["Ac", "2d", 0, 0.5, 0.75], ["O", "8g", 0.1385, 0.2414, 0.1068]], "relaxed_in": "r²SCAN", "starting_structure": "a calculated one from the Alexandria database"}, "values": {"band_gap_eV": 5.34, "gap_type": "indirect", "valence_top_at": "near k = (0.17, 0.12, 0.04)", "conduction_bottom_at": "Γ", "least_direct_gap_eV": 5.43, "least_direct_gap_at": "Γ", "band_gap_with_spin_orbit_eV": 5.24, "gap_type_with_spin_orbit": "direct, or nearly so", "least_direct_gap_with_spin_orbit_eV": 5.24}, "ground_state": {"method": "r²SCAN", "program": "dft", "energy_above_hull_meV_per_atom": 78, "band_gap_eV": 4.32, "band_gap_with_spin_orbit_eV": 4.23, "magnetic_order": "none"}, "notes_on_the_results": {"notes": ["At their nearest, the two edges' k-points lie 0.25 Å⁻¹ apart."]}, "run_times": {"this_property": ["HSE06 single point with band energies (7 atoms, 4×4×4 k-mesh, bands at 1 k-point): 15 s on 16 vCPUs (Intel Xeon).", "HSE06+SOC single point with band energies (7 atoms, 4×4×4 k-mesh, bands at 1 k-point): 2.0 min on 32 vCPUs (Intel Xeon).", "Together these used 69 vCPU-minutes."]}}